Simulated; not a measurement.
{"formula": "Pb4Fe3O8Cl", "space_group": "P4/mmm", "property": "magnetic ground state among collinear orders", "method": {"name": "r²SCAN+U (U = 2.5 eV on Fe)", "program": "dft", "known_error": "On oxides and halides with a U in our tests, it told rightly whether a magnet has a net moment or is an antiferromagnet in 158 of 184, missed measured ordered moments by 0.3 μB on average, and gave an order to 10 of 11 that really have none. Its competing phases and elements may have used one too. Put on one zero, their energies agreed within 0.13 meV per atom in nine of ten, but about one magnetic run in fifty ended in another state."}, "notes": ["The moments are spins alone, and a site's is that within a sphere whose radius is about 0.4 of its atom's shortest bond.", "A label such as Fe1 counts that element's sites, in the structure's order.", "The values with spin–orbit coupling rest on a further run, with no atom moved and the spins started along c. All the others leave it out.", "In our tests on oxides, the gap in r²SCAN with a U missed measured ones by 0.5 eV on average, and was about as often too wide as too narrow.", "With spin–orbit coupling a gap in r²SCAN+U is usually too narrow, so it needn't be nearer the real one than the gap without."], "caution": "Some of these results are doubtful; see the notes after them.", "structure": {"cell": {"a": 3.926, "c": 15.362}, "sites": [["Pb", "2g", 0, 0, 0.1155], ["Pb", "2g", 0, 0, 0.3781], ["Fe", "1c", 0.5, 0.5, 0], ["Fe", "2h", 0.5, 0.5, 0.2552], ["O", "2f", 0, 0.5, 0], ["O", "2h", 0.5, 0.5, 0.1339], ["O", "4i", 0, 0.5, 0.2871], ["Cl", "1d", 0.5, 0.5, 0.5]], "relaxed_in": "r²SCAN+U (U = 2.5 eV on Fe)", "starting_structure": "a calculated one from the Materials Project"}, "values": {"magnetic_order": "antiferromagnetic", "kind_of_order_is_decided_in_this_method": true, "net_moment_μB_per_formula_unit": 0.0, "site_moments_μB": {"Fe1": [3.88, -3.88], "Fe2": [3.75, -3.75], "O2": [0.12, -0.12]}, "with_spin_orbit": {"sizes_of_spin_moments_μB": {"Fe": {"from": 3.75, "to": 3.88}}}, "without_it_on_the_same_k_points": {"sizes_of_spin_moments_μB": {"Fe": {"from": 3.75, "to": 3.88}}}, "list_of_orders": [{"order": "the ground state's order (spins opposed in all of the Fe1–Fe1 pairs at 3.94 Å, all of the Fe2–Fe2 pairs at 3.94 Å, all of the Fe1–Fe2 pairs at 3.95 Å and all of the Fe2–Fe2 pairs at 7.54 Å)", "energy_meV_per_magnetic_atom": -257}, {"order": "spins opposed in all of the Fe1–Fe1 pairs at 3.94 Å, all of the Fe2–Fe2 pairs at 3.94 Å, all of the Fe1–Fe2 pairs at 3.95 Å and none of the Fe2–Fe2 pairs at 7.54 Å", "energy_meV_per_magnetic_atom": -257}, {"order": "spins opposed in half of the Fe1–Fe1 pairs at 3.94 Å, half of the Fe2–Fe2 pairs at 3.94 Å, all of the Fe1–Fe2 pairs at 3.95 Å and all of the Fe2–Fe2 pairs at 7.54 Å", "energy_meV_per_magnetic_atom": -186}, {"order": "parallel spins", "energy_meV_per_magnetic_atom": 0}]}, "measured": ["The measured magnetic order is antiferromagnetic, with antiparallel neighbours along all three axes, at 10 K, by neutron diffraction, on a powder (Knee and Weller, Journal of Materials Chemistry, 2001).", "The measured ordered moment of its Fe atoms is 3.94 μB, at 10 K, by neutron diffraction, on a powder (Knee and Weller, Journal of Materials Chemistry, 2001).", "A real order can be non-collinear, or repeat over a longer distance than any of the few arrangements that are calculated.", "An ordered moment that is measured by neutrons includes the orbital part, and in an antiferromagnet is lowered by zero-point fluctuations of the spins, while a calculated one is the spin within a sphere."], "ground_state": {"method": "r²SCAN+U", "program": "dft", "energy_above_hull_meV_per_atom": 19}, "notes_on_the_results": {"notes": ["By their coarse meshes of k-points, the list's energies can be several meV off.", "Spins are opposed in all of the Fe1–Fe2 pairs at 3.92 Å and in all of the Fe1–Fe1 pairs at 3.93 Å. The pairs that O bridges at over 140° are Fe–O–Fe at 3.92 Å (152 to 180°), all opposed.", "This is the lowest state found from 14 collinear starts. The list's distances and energies, per Fe, are from rougher runs with fewer k-points, on the structure relaxed from parallel spins. With the two compared states relaxed and with the full k-points, this state lies 262 meV per Fe below parallel spins. The list leaves out further states, from −186 up.", "The ground state's band edges weren't searched for again with spin–orbit coupling, so its gap with that may be too wide."]}}